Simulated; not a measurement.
{"formula": "BiIn2GaS6", "space_group": "P2_1/m", "property": "point defect", "of": {"defect": "In vacancy", "site": ["In", "2e", 0.2401, 0.25, 0.7764]}, "method": {"name": "r²SCAN+rVV10 supercell at one k-point, searched from several starting structures in PBEsol, corrected for its size, and set against HSE06's band edges", "program": "VASP 6.6.1, with our DFT code for the band edges and the permittivity, and pydefect 0.10.1 for the correction", "known_error": "This sort of defect wasn't checked systematically, but donors' levels deeper than 0.1 eV were 0.4 eV from measured ones on average, and anion vacancies' 0.6 eV; formation energies were 0.5 eV off for Schottky and Frenkel pairs, nearly all in halides, and a like calculation of neutral oxygen vacancies was 0.8 eV off."}, "notes": ["Charges from +3 to −3 were calculated, in a supercell of 60 atoms whose images lie 11.2 Å apart. There, at one mean-value k-point, away from Γ, VASP relaxed 51 defect structures with PBEsol, and then, with r²SCAN+rVV10, the best at each charge that the defect held. A relaxation stops, often at its first step in the second functional, once it is predicted to gain under 4 meV more in the first or 8 meV in the second, and that gain is counted. One that runs out of steps may have up to 50 meV left. The size correction (after Kumagai and Oba) uses a static permittivity of 13 to 25 by axis. Of two sites it is on the one that is lowest at a charge of −3, by 0.15 eV in PBEsol. Its other charges were started only there, and on another site its levels may differ.", "At a charge of −1 or above, the vacancy's holes can bond the anions around it in many ways. So further starting structures brought those anions together, or moved one towards the empty site. The most promising new structures, if any, were also relaxed in r²SCAN+rVV10, and count where it finds them clearly lower. A still lower one isn't ruled out.", "The remaining notes are on the crystal's structure and ground state.", "Without spin–orbit coupling, the gap in r²SCAN+rVV10 of a compound of Pb, Bi or Po can be far wider than the real one, as it is in PbTe and Bi₂Te₃.", "With spin–orbit coupling a gap in r²SCAN+rVV10 is usually too narrow, so it needn't be nearer the real one than the gap without."], "caution": "Some of these results are doubtful; see the notes after them.", "structure": {"cell": {"a": 11.186, "b": 3.8, "c": 12.283, "beta": 116.81}, "sites": [["Bi", "2e", 0.0936, 0.25, 0.388], ["In", "2e", 0.2401, 0.25, 0.7764], ["In", "2e", 0.4498, 0.25, 0.3563], ["Ga", "2e", 0.6666, 0.25, 0.9058], ["S", "2e", 0.0109, 0.25, 0.7803], ["S", "2e", 0.2381, 0.25, 0.1309], ["S", "2e", 0.4584, 0.25, 0.7336], ["S", "2e", 0.6418, 0.25, 0.0769], ["S", "2e", 0.656, 0.25, 0.5688], ["S", "2e", 0.8593, 0.25, 0.396]], "relaxed_in": "r²SCAN+rVV10", "starting_structure": "a calculated one from the Materials Project"}, "values": {"host_band_gap_eV": 2.72, "stable_charges": [3, 1, -1, -3], "transition_levels": [{"charges": "+3/+1", "above_valence_band_eV": 0.33, "below_conduction_band_eV": 2.38}, {"charges": "+1/-1", "above_valence_band_eV": 1.36, "below_conduction_band_eV": 1.36}, {"charges": "-1/-3", "above_valence_band_eV": 1.37, "below_conduction_band_eV": 1.35}], "formation_energy_with_fermi_level_at_valence_band_top_eV": {"+3": -0.18, "+2": 0.43, "+1": 0.49, "0": 2.34, "-1": 3.21, "-3": 5.95}, "formation_energy_with_fermi_level_in_mid_gap_eV": 1.85, "growth_for_these_energies": {"favours_the_defect": "most", "chemical_potentials_from_elements_at_0_K_eV": {"In": -1.99}, "in_equilibrium_with": ["elemental S", "solid Bi₂S₃ from the Materials Project", "solid Ga₂S₃ from the Materials Project"]}, "opposite_growth": {"chemical_potentials_from_elements_at_0_K_eV": {"In": -0.76}, "in_equilibrium_with": ["solid In₂S₃ from the Materials Project", "solid BiGa₂S₄ from the Materials Project", "solid Bi₃In₄S₁₀ from the Materials Project"], "adds_to_formation_energy_eV": 1.23}}, "ground_state": {"method": "r²SCAN+rVV10", "program": "our DFT code", "energy_above_hull_meV_per_atom": 0, "magnetic_order": "none"}, "notes_on_the_results": {"notes": ["Aligned by the mean electrostatic potential, HSE06's valence-band top lies 0.33 eV below r²SCAN+rVV10's, and its conduction-band bottom 0.17 eV above r²SCAN+rVV10's, whose gap is 2.22 eV with the supercell's settings. These values leave out spin–orbit coupling, which narrows the ground state's gap by 0.31 eV. Unless it is said below, a deep level stays put while those edges move, so its depth changes by that edge's shift.", "The level (+3/+1) takes more than one electron at once (negative U), and there the charge +2 lies 0.27 eV higher. The level (+1/−1) takes more than one electron at once (negative U), and there the charge 0 lies 0.49 eV higher. The level (−1/−3) takes more than one electron at once (negative U), and there the charge −2 lies 0.19 eV higher with its hole self-trapped (and its self-interaction taken out).", "At a charge of −3, its 6 nearest S (at first 2.54 to 2.72 Å away) move by up to 0.1 Å outwards and 0.2 Å inwards. At a charge of −1, one S atom nearby moves 1.0 Å, and then has 1 S at 2.09 Å, while one other S atom moves 1.0 Å towards the site. At a charge of +1, one S atom nearby moves 2.0 Å towards the site, and then has 2 S at 2.07 Å. At a charge of +3, one S atom nearby moves 3.1 Å, into the empty site, and then has 3 S at 2.07 to 2.16 Å.", "The following capture's numbers are only for information, and aren't settled, since one of its two states is never stable. At a charge of −2 the defect can capture an electron from the conduction-band bottom, which frees 1.54 eV. The atoms then move, by 4.9 amu^½ Å in mass-weighted distance, and give 0.52 eV to phonons, so the emission peaks at 1.02 eV. Of that relaxation, 0.17 eV is the correction for the cell's size, mostly for the ions' polarisation beyond it. The motion and its forces are only those within the cell. By the forces that set off that motion, the phonons' mean energy is 28 meV, and so the Huang–Rhys factor is 19. That makes the band 0.28 eV wide at half its height in the cold, and 0.40 eV at 300 K. The two states' parabolas cross 0.50 eV up, which is the classical barrier to capture without light. Any error in HSE06's gap passes into these energies. This capture is at the level (−2/−3), 1.17 eV above the valence-band top and 1.54 eV below the conduction-band bottom. That isn't among the levels above, since the state at a charge of −2 misses being stable by 0.19 eV where it comes nearest. In that state the hole traps itself. It is shared by two S, which close from 3.78 to 3.17 Å and hold 38% and 33% of its orbital.", "With the Fermi level at the valence-band top, the formation energy is 4.77 eV at a charge of −2. By these runs that charge is never stable.", "With the Fermi level less than 0.06 eV above the valence-band top, or less than 0.74 eV below the conduction-band bottom, its energy is below zero, so it would form until it had pushed the Fermi level back.", "At a charge of +3 it has in effect become S on In's site beside a vacancy of S. No barrier to that change was calculated, so a plain vacancy may persist, with other levels. Only the nearest neighbours are listed, so longer bonds may be left out. In such a compound of Bi, HSE06's gap may be too wide as well as too narrow, and the levels' depths err with it. The edges' error also passes into the formation energies of charged states, and of those with a shallow or localised carrier."]}, "run_times": {"this_property": ["Our DFT code, r²SCAN single point, 2 runs (20 atoms): 8 s (24 k-points) and 22 s (84 k-points) on 4 vCPUs (AMD EPYC 9R45).", "Our DFT code, r²SCAN single point with band energies, 5 runs (20 atoms): from 17 s (24 k-points, bands at 45 k-points) to 27 s (24 k-points, bands at 57 k-points) on 4 vCPUs, summing to 1.8 min.", "Our DFT code, HSE06 single point with band energies (20 atoms, 20 k-points, bands at 5 k-points): 2.4 min on 32 vCPUs (AMD EPYC).", "Our DFT code, r²SCAN DFPT Γ-point phonons, permittivity and Born charges with their ground state (20 atoms, 40 k-points, further k-points of its own for the field's response): 2.2 min on 16 vCPUs (Intel Xeon).", "pydefect, finite-size charge corrections, 66 runs: 1 to 5 s each on 4 vCPUs, summing to 2.8 min.", "Its runs, timed or not, include those on the perfect crystal, and any on an element, but not those behind its hull of competing phases."]}}